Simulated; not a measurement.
{"formula": "HfMn2Si2", "space_group": "I4/mmm", "property": "optical response and colour of a metal", "method": {"name": "r²SCAN", "program": "dft", "known_error": "In our tests on 21 metals, its reflectance near 633 nm missed the measured one by 4 percentage points in the median, but by 19 to 28 in copper, TiN and AuAl₂, and in an earlier test by 38 in VN."}, "notes": ["The spectrum is that of independent particles, without local fields or spin–orbit coupling. The free electrons' damping isn't calculated, but taken as 0.1 eV. The transitions between bands are smeared by 0.1 eV, and their lifetimes, which would smooth peaks and dips, are left out.", "A reflectance is a flat surface's at normal incidence, and the colour is that of its mirror reflection in daylight. They and ε are means over polarisations. The film is free-standing and has that mean ε, and the sunlight is AM1.5G. The sphere is far smaller than the wavelength, and a value for a range is a mean over photon energy.", "These are the figures of the magnetic order that is given, and can change much with that order. The plasma energy and colour can be far off if the moments are false.", "The lowest plasmon is taken as the first energy at which ε₁ rises through zero with an ε₂ under 2, or under 5 if that zero is sharp. The strongest peak of energy loss can lie far higher. Over 8 eV ε₁ often grazes zero, so the plasmon can be many eV wide, and another zero could have counted. Its energy hasn't been tested against measurement.", "The remaining notes are on the crystal's structure and ground state.", "r²SCAN can give a metal moments that are too large, or that the real one lacks, and can choose the wrong order."], "structure": {"cell": {"a": 3.701, "c": 10.368}, "sites": [["Hf", "2a", 0, 0, 0], ["Mn", "4d", 0, 0.5, 0.25], ["Si", "4e", 0, 0, 0.3888]], "relaxed_in": "r²SCAN", "starting_structure": "a calculated one from the Open Quantum Materials Database"}, "values": {"unscreened_plasma_energy_of_free_electrons_eV": 4.3, "least_unscreened_plasma_energy_over_polarisations_eV": 3.82, "polarisation_of_plasmon_and_onset": "along c", "lowest_plasmon_eV": 19.13, "interband_onset_eV": null, "reflectance_percent": {"450 nm": 45, "550 nm": 51, "633 nm": 52, "650 nm": 51}, "permittivity_at_633_nm": {"ε1": 3.0, "ε2": 20}, "interband_ε2": {"0.5 eV": 47, "0.75 eV": 34, "1 eV": 26, "1.25 eV": 22, "1.5 eV": 20, "2 eV": 20, "3 eV": 12, "5 eV": 10}, "colour_CIELAB": {"L*": 77, "a*": -1, "b*": 6, "C*": 6}, "sunlight_absorbed_by_an_opaque_piece_percent": 45, "daylight_through_a_10_nm_film_percent": 26, "width_of_hyperbolic_range_eV": 0.0, "absorption_of_a_small_sphere_in_water_um2_per_um3": {"400 to 700 nm": 16, "700 to 1350 nm": 5.9}, "mean_interband_ε2_from_800_to_2500_nm": 28}, "ground_state": {"method": "r²SCAN", "program": "dft", "energy_above_hull_meV_per_atom": 18, "magnetic_order": "ferromagnetic"}, "notes_on_the_results": {"notes": ["The free electrons' plasma energy is 4.30 eV (3.8 across c and 5.1 along c). The plasmon is given for light polarised along c, where the crystal conducts best. That polarisation's ε₁ first rises through zero at 2.73 eV, but with an ε₂ of 11 that is too damped to count as a plasmon. The lowest zero that is sharp, or has little loss, is the plasmon at 19.13 eV.", "For light polarised along c, the ε₂ of the transitions between bands is already over 1 at 0.3 eV, the lowest energy that is looked at, so no onset is given. A clear window, in which it stays under 1 just above the plasmon, is looked for only where the plasmon lies under 5 eV.", "At 633 nm, by axis, ε is 5.0 + 22i across c and −1.0 + 17i along c.", "The absorption of a small sphere of it in water has no strong, clear peak between 0.5 and 5 eV, but rises to 37 μm² per μm³ by 5 eV. The sphere's plasmon needs ε₁ near −3.5 and a small ε₂.", "From 1.01 eV to 2.72 eV, ε₁ is negative for one polarisation and positive for another, and that is the widest of several such stretches. But to count as hyperbolic it has to be larger in size than ε₂ in both, and no such range is 0.05 eV wide. Within that stretch it comes nearest at 1.57 eV, where ε is 5.7 + 21i across c and −4.9 + 18i along c."]}, "run_times": {"this_property": ["r²SCAN single point with independent-particle optics (5 atoms, 1,568 k-points, 784-point k-mesh for the optics, 73 bands, k·p interpolation between the k-points, spin-polarised): 65 s on 4 vCPUs (AMD EPYC)."]}}